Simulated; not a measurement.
{"formula": "Ca3AsBr3", "space_group": "Pm-3m", "property": "spin–orbit splittings at the band edges", "method": {"name": "r²SCAN with spin–orbit coupling", "program": "dft", "known_error": "In our tests on 11 semiconductors with no atom heavier than tellurium, r²SCAN's split-off energies were typically 5% under the measured ones (in Carrier and Wei, arXiv:cond-mat/0403409), while its gaps are usually too narrow, and its spin splittings have had only one test against measurement (Sakano et al., arXiv:1205.3005)."}, "notes": ["The bands, and so the gap, were made self-consistent with spin–orbit coupling, with no atom moved.", "The crystal has an inversion, which with time reversal keeps every level twofold, so no band's spins are split.", "The remaining notes are on the crystal's structure and ground state.", "The gap in r²SCAN+rVV10 is typically 20 to 30% too narrow, by our tests."], "structure": {"cell": {"a": 5.889}, "sites": [["Ca", "3c", 0, 0.5, 0.5], ["As", "1b", 0.5, 0.5, 0.5], ["Br", "3d", 0.5, 0, 0]], "relaxed_in": "r²SCAN+rVV10", "starting_structure": "a calculated one from the Materials Project"}, "values": {"r²SCAN_gap_without_the_coupling_eV": 1.97, "r²SCAN_gap_with_the_coupling_eV": 1.9, "valence_top_at": "Γ", "conduction_bottom_at": "Γ", "valence_split_off_energy_eV": 0.23, "valence_spin_splitting_meV": 0, "valence_spin_splitting_coefficient_α_eV_Å": 0, "conduction_split_off_energy_eV": 0.0, "conduction_spin_splitting_meV": 0, "conduction_spin_splitting_coefficient_α_eV_Å": 0}, "ground_state": {"method": "r²SCAN+rVV10", "program": "dft", "energy_above_hull_meV_per_atom": 0, "magnetic_order": "none"}, "notes_on_the_results": {"notes": ["Without the coupling, the valence edge at Γ is a threefold level. With it, the edge there is fourfold, counting spins, and a twofold level lies 227 meV lower, which is the split-off energy.", "Without the coupling, the conduction edge at Γ is a threefold level. The coupling splits it by under 3.0 meV."]}, "run_times": {"this_property": ["r²SCAN single point, 2 runs (7 atoms): 6 s (54 k-points) and 9 s (256 k-points) on 4 vCPUs (AMD EPYC).", "r²SCAN single point with band energies, 2 runs (7 atoms, 54 k-points): 6 s (bands at 2 k-points) and 7 s (bands at 19 k-points) on 4 vCPUs (AMD EPYC).", "r²SCAN+SOC single point with band energies (7 atoms, 54 k-points, with a search for the band edges over many further k-points): 7 s on 16 vCPUs (AMD EPYC).", "Together these used 3.7 vCPU-minutes."]}}